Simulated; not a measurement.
{"formula": "RuSeS", "space_group": "P2_13", "property": "Pockels effect", "method": {"name": "r²SCAN perturbation theory for χ⁽²⁾, the Raman tensors, the Born charges and the vibrations at Γ, in a clamped cell at 0 K and at low optical frequency", "program": "The DFT code, with our own scripts for combining those by Veithen, Gonze and Ghosez's formula", "known_error": "In our tests on three crystals whose gaps in r²SCAN are under 1.5 eV, CdSe's r was 0.9 times the measured one, GaAs's 1.4 times, and CuCl's had the wrong sign."}, "notes": ["r is in Voigt's notation, with x, y and z along a, b and c. Symmetry gives the entries that aren't listed, and all change sign in the inverted crystal.", "Each largest value is over all polarisations of the light and directions of the field. The field's sense, which isn't given, is the one that makes r positive, and its parts' signs follow that.", "A field E changes the refractive index n by −n³rE/2.", "A direction in square brackets is a lattice vector's."], "values": {"largest_r_pm_per_V": 0.24, "largest_n3r_pm_per_V": 14.3, "largest_n3r_over_the_permittivity_along_the_field_pm_per_V": 0.74, "of_the_largest_r": {"light_polarised": "along [111]", "field": "along [111]", "electrons_part_pm_per_V": 0.22, "ions_part_pm_per_V": 0.01, "clamped_permittivity_along_the_field": 19.3, "vibrations_that_give_most": [{"frequency_cm-1": 361, "part_pm_per_V": -0.16, "kinetic_energy": "83% on S and 16% on Ru"}, {"frequency_cm-1": 271, "part_pm_per_V": 0.13, "kinetic_energy": "60% on Se and 33% on Ru"}, {"frequency_cm-1": 209, "part_pm_per_V": 0.05, "kinetic_energy": "64% on Ru and 34% on Se"}]}, "r_pm_per_V": {"r41": 0.2}, "electrons_parts_pm_per_V": {"r41": 0.19}, "ions_parts_pm_per_V": {"r41": 0.01}, "refractive_index": 3.935}, "structure": {"cell": {"a": 5.804}, "sites": [["Ru", "4a", 0.008, 0.008, 0.008], ["Se", "4a", 0.3821, 0.3821, 0.3821], ["S", "4a", 0.6151, 0.6151, 0.6151]], "relaxed_in": "r²SCAN", "starting_structure": "a calculated one from the Materials Project"}, "ground_state": {"method": "r²SCAN", "program": "dft", "energy_above_hull_meV_per_atom": 18, "magnetic_order": "none"}, "notes_on_the_results": {"notes": ["The electrons' response keeps r²SCAN's own gap, which is about 0.7 eV on its k-mesh, though a mesh can miss the band edges. The cell is clamped, as above its acoustic resonances, so the part that a piezoelectric strain adds is left out.", "The product n³r is largest for about the same light and field as r.", "The ratio of n³r to the clamped permittivity along the field is largest for about the same light and field as r.", "The remaining notes are on the crystal's structure and ground state.", "At its size, the gap in r²SCAN is typically 20 to 40% too narrow, by our tests, and can be under half the real one."]}, "run_times": {"this_property": ["r²SCAN DFPT Raman tensors and χ⁽²⁾ with their ground state (12 atoms, 4×4×4 k-mesh, 6×6×6 k-mesh for the density and further k-points of its own for the field's response): 58 s on 16 vCPUs (AMD EPYC).", "r²SCAN DFPT Γ-point phonons, permittivity and Born charges with their ground state (12 atoms, 108 k-points, further k-points of its own for the field's response): 2.1 min on 4 vCPUs (Intel Xeon 6975P-C).", "Together these used 24 vCPU-minutes."]}}